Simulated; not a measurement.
{"formula": "TaSi2", "space_group": "P6_422", "property": "surface energy and work function", "of": {"face": "(0 0 0 1)", "termination": "TaSi2, with TaSi2 at 2.18 Å beneath it as cut"}, "method": {"name": "r²SCAN on a slab", "program": "dft", "known_error": "In our r²SCAN tests, work functions were 0.2 eV too low on average and up to 0.7 (37 faces of 16 crystals), and five elements' mean surface energies within 21% of measurement; compounds' are untested."}, "notes": ["The surface stress is rough: in our test on one face of a metal, it went from 0.8 to 1.9 N/m with the mesh and the thickness.", "The cut breaks 20.2 Ta–Si (2.60 Å), 10.1 Si–Si (2.55 Å) and 10.1 Ta–Ta (3.24 Å) bonds per nm², for the two new faces together.", "The slab is bare and stoichiometric. A learned potential (PET-OMat) chose its cut and starting positions, from which r²SCAN relaxed it. A reconstruction may have been missed, and no other thickness was tried.", "The values leave out spin–orbit coupling."], "structure": {"cell": {"a": 4.78, "c": 6.555}, "sites": [["Ta", "3c", 0.5, 0, 0], ["Si", "6i", 0.1583, 0.3166, 0]], "relaxed_in": "r²SCAN", "starting_structure": "a measured one from the Crystallography Open Database", "slab": {"atoms": 18, "thickness_A": 13.1, "surface_cell": {"a": 4.78, "b": 4.78, "gamma": 120.0}}}, "values": {"surface_energy_J_per_m2": 2.51, "work_function_eV": 4.21, "tensile_surface_stress_averaged_over_directions_N_per_m": 4.0, "outer_atoms_move_out_from_slab_middle_A": {"Ta": -0.08, "Si": 0.1}}, "measured": ["Measured on TaSi2 (P6422): work function 4.75 eV.", "Measured on TaSi2 (P6222): work function 4.71 eV (298 K)."], "ground_state": {"method": "r²SCAN", "program": "dft", "energy_above_hull_meV_per_atom": 0, "magnetic_order": "none"}, "run_times": {"this_property": ["The learned potential PET-OMat, first guess at the structure, which DFT may not use (9 atoms): 9 s on 4 vCPUs (Intel Xeon).", "The learned potential PET-OMat, screening and relaxations of candidate slabs, 4 runs (at most 112 atoms): from 24 s (1 face) to 4.0 min (14 faces) on 16 vCPUs, summing to 5.9 min.", "r²SCAN relaxation in a fixed cell, 6 runs (cell with vacuum): from 61 s (18 atoms, 64 k-points, 8 steps) to 10 min (54 atoms, 24 k-points, 7 steps) on 16 vCPUs (AMD EPYC), summing to 24 min.", "r²SCAN single point, 7 runs: from 17 s (18 atoms, 144 k-points, cell with vacuum) to 93 s (27 atoms, 84 k-points, cell with vacuum) on 16 vCPUs, summing to 5.6 min.", "r²SCAN single point, 3 runs (9 atoms): from 17 s (1,440 k-points) to 77 s (1,596 k-points) on 4 vCPUs (AMD EPYC), summing to 2.4 min.", "Together these used 9.6 vCPU-hours.", "These runs were for 6 cuts of its faces together."]}}